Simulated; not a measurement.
{"formula": "Fe7O4(PO4)4", "space_group": "P-1", "property": "electric field gradients and quadrupole couplings", "method": {"name": "r²SCAN+U (U = 2.5 eV on Fe)", "program": "dft", "known_error": "In our tests on 74 crystals, none a known magnet or with a U, 83 quadrupole couplings lay typically 10% from the measured ones, but small ones can be far off, and in four salts with nearly degenerate d orbitals Fe's Mössbauer splittings were mostly 1.6 to 3 times too large."}, "notes": ["The gradients are for atoms at rest. Vzz is the tensor's principal value of largest size. A coupling is the size of eQVzz/h, for the isotope's tabulated quadrupole moment Q (Stone, IAEA, INDC(NDS)-0833, 2021). A site's number counts its element's sites in the structure's order.", "The gradients are those of the magnetic state, whose order, uneven filling of the orbitals or slight distortion can give a site a gradient or an asymmetry that the structure's symmetry forbids. Where it makes a site's atoms differ, the largest is given. An NQR line leaves out the hyperfine field of that order, which would split it.", "The remaining notes are on the crystal's structure and ground state.", "In our tests on oxides, the gap in r²SCAN with a U missed measured ones by 0.5 eV on average, and was about as often too wide as too narrow.", "r²SCAN+U can choose the wrong magnetic order, or give one to a crystal that really has none."], "caution": "Some of these results are doubtful; see the notes after them.", "structure": {"cell": {"a": 7.241, "b": 7.344, "c": 7.512, "alpha": 90.36, "beta": 91.29, "gamma": 117.91}, "sites": [["Fe", "1a", 0, 0, 0], ["Fe", "1c", 0, 0.5, 0], ["Fe", "1f", 0.5, 0, 0.5], ["Fe", "2i", 0.2407, 0.753, 0.7588], ["Fe", "2i", 0.2815, 0.2687, 0.2757], ["P", "2i", 0.0051, 0.2486, 0.627], ["P", "2i", 0.4883, 0.2522, 0.8752], ["O", "2i", -0.0056, 0.7552, 0.8663], ["O", "2i", 0.0695, 0.4416, 0.7472], ["O", "2i", 0.0606, 0.9361, 0.2489], ["O", "2i", 0.1822, 0.2797, 0.5086], ["O", "2i", 0.1893, 0.79, 0.4895], ["O", "2i", 0.3073, 0.1909, 0.0046], ["O", "2i", 0.3183, 0.7246, 0.015], ["O", "2i", 0.4132, 0.0732, 0.7385], ["O", "2i", 0.4592, 0.5513, 0.221], ["O", "2i", 0.4956, 0.2089, 0.3473]], "relaxed_in": "r²SCAN+U (U = 2.5 eV on Fe)", "starting_structure": "a calculated one from the Materials Project"}, "values": {"sites": {"Fe1": {"Vzz_1e21_V_per_m2": -3.98, "asymmetry": 0.36}, "Fe2": {"Vzz_1e21_V_per_m2": -17.3, "asymmetry": 0.05}, "Fe3": {"Vzz_1e21_V_per_m2": -11.2, "asymmetry": 0.07}, "Fe4": {"Vzz_1e21_V_per_m2": -8.54, "asymmetry": 0.19}, "Fe5": {"Vzz_1e21_V_per_m2": -5.29, "asymmetry": 0.94}, "P1": {"Vzz_1e21_V_per_m2": -2.0, "asymmetry": 0.19}, "P2": {"Vzz_1e21_V_per_m2": -1.84, "asymmetry": 0.61}, "O1": {"Vzz_1e21_V_per_m2": 3.04, "asymmetry": 0.31, "Vzz_axis": "at 35° to its shortest bond (to Fe)", "isotope": "17O", "quadrupole_coupling_size_MHz": 1.88, "highest_NQR_line_MHz": 0.553}, "O2": {"Vzz_1e21_V_per_m2": 10.1, "asymmetry": 0.39, "Vzz_axis": "towards a neighbouring P", "isotope": "17O", "quadrupole_coupling_size_MHz": 6.28, "highest_NQR_line_MHz": 1.83}, "O3": {"Vzz_1e21_V_per_m2": 9.88, "asymmetry": 0.52, "Vzz_axis": "towards a neighbouring P", "isotope": "17O", "quadrupole_coupling_size_MHz": 6.11, "highest_NQR_line_MHz": 1.75}, "O4": {"Vzz_1e21_V_per_m2": 10.0, "asymmetry": 0.04, "Vzz_axis": "towards a neighbouring P", "isotope": "17O", "quadrupole_coupling_size_MHz": 6.19, "highest_NQR_line_MHz": 1.86}, "O5": {"Vzz_1e21_V_per_m2": 9.4, "asymmetry": 0.53, "Vzz_axis": "towards a neighbouring P", "isotope": "17O", "quadrupole_coupling_size_MHz": 5.82, "highest_NQR_line_MHz": 1.66}, "O6": {"Vzz_1e21_V_per_m2": 9.8, "asymmetry": 0.51, "Vzz_axis": "towards a neighbouring P", "isotope": "17O", "quadrupole_coupling_size_MHz": 6.06, "highest_NQR_line_MHz": 1.74}, "O7": {"Vzz_1e21_V_per_m2": 9.6, "asymmetry": 0.36, "Vzz_axis": "towards a neighbouring P", "isotope": "17O", "quadrupole_coupling_size_MHz": 5.94, "highest_NQR_line_MHz": 1.74}, "O8": {"Vzz_1e21_V_per_m2": 9.64, "asymmetry": 0.58, "Vzz_axis": "towards a neighbouring P", "isotope": "17O", "quadrupole_coupling_size_MHz": 5.97, "highest_NQR_line_MHz": 1.69}, "O9": {"Vzz_1e21_V_per_m2": 10.0, "asymmetry": 0.11, "Vzz_axis": "towards a neighbouring P", "isotope": "17O", "quadrupole_coupling_size_MHz": 6.22, "highest_NQR_line_MHz": 1.86}, "O10": {"Vzz_1e21_V_per_m2": -5.26, "asymmetry": 0.67, "Vzz_axis": "at 86° to its shortest bond (to Fe)", "isotope": "17O", "quadrupole_coupling_size_MHz": 3.25, "highest_NQR_line_MHz": 0.909}}}, "ground_state": {"method": "r²SCAN+U", "program": "dft", "energy_above_hull_meV_per_atom": 16, "magnetic_order": "ferrimagnetic"}, "notes_on_the_results": {"notes": ["By Löwdin's projections, O2's p orbital along the axis of Vzz holds 1.58 electrons, and the two across it 1.81 each on average; O4's p orbital along the axis of Vzz holds 1.58 electrons, and the two across it 1.79 each on average; O9's p orbital along the axis of Vzz holds 1.58 electrons, and the two across it 1.79 each on average. These counts move charge from anions to cations, so they compare only between sites with like neighbours, and to about 0.03 electron. In our tests such counts followed large changes of a gradient, but not always those of about 10%.", "Where the asymmetry is near 1, Vzz's sign and axis say little."]}, "run_times": {"this_property": ["r²SCAN+U single point with electric field gradients (31 atoms, 120 k-points, spin-polarised): 1.8 min on 16 vCPUs (AMD EPYC).", "r²SCAN+U single point (31 atoms, 120 k-points, spin-polarised): 2.0 min on 16 vCPUs (AMD EPYC).", "Together these used 60 vCPU-minutes."]}}